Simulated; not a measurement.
{"formula": "Y2NiIn2Sn4", "space_group": "Cmmm", "property": "plasma frequency and Fermi velocity", "method": {"name": "r²SCAN", "program": "The DFT code and BoltzTraP2 26.3.1", "known_error": "In our tests on 28 metals, its plasma frequencies missed the measured ones by 13% in the median and were mostly too high, most of all in the magnets Fe and FeSn, at 1.7 and 2.6 times the measured."}, "notes": ["BoltzTraP2 interpolated the bands from 1145 irreducible k-points. The sums over the Fermi surface are at 300 K, without spin–orbit coupling. The plasma frequency is Drude's, unscreened. All electrons are taken to have one mean free path λ, which isn't calculated. Correlations that make electrons heavier are left out."], "structure": {"cell": {"a": 4.325, "b": 22.888, "c": 4.387}, "sites": [["Y", "4i", 0, 0.1783, 0], ["Ni", "2c", 0.5, 0, 0.5], ["In", "4j", 0, 0.0685, 0.5], ["Sn", "4i", 0, 0.4334, 0], ["Sn", "4j", 0, 0.2947, 0.5]], "relaxed_in": "r²SCAN", "starting_structure": "a calculated one, made by putting other elements into a structure from the Materials Project or the Crystallography Open Database and relaxing it with the learned potential PET-OMat"}, "values": {"plasma_frequency_eV": 4.49, "rms_fermi_velocity_1e5_m_per_s": 6.67, "resistivity_times_mean_free_path_1e-16_ohm_m2": 17.5, "lowest_plasma_frequency_eV": 2.52, "highest_plasma_frequency_eV": 5.8, "resistivity_times_mean_free_path_along_best_axis_1e-16_ohm_m2": 10.8, "resistivity_times_mean_free_path_along_worst_axis_1e-16_ohm_m2": 44.6}, "ground_state": {"method": "r²SCAN", "program": "dft", "energy_above_hull_meV_per_atom": 18, "magnetic_order": "none"}, "notes_on_the_results": {"notes": ["The plasma frequency is 5.80 eV along a, 4.53 along c and 2.52 along b, with a root mean square of 4.49. On their own k-mesh, these sums have 0.42 states per eV and atom at the Fermi level.", "The resistivity times λ is 10.8 × 10⁻¹⁶ Ω m² along a, 17.7 along c and 44.6 along b, with a harmonic mean of 17.5."]}, "run_times": {"this_property": ["r²SCAN single point with band energies, 7 runs (9 atoms, 243 k-points): from 11 s (bands at 85 k-points) to 29 s (bands at 1,145 k-points) on 16 vCPUs (AMD EPYC), summing to 2.0 min.", "BoltzTraP2, band interpolation and Boltzmann transport, 4 runs (9 atoms, 6 bands): from 5 s (85 irreducible k-points) to 10 s (1,145 irreducible k-points) on 4 vCPUs (AMD EPYC), summing to 27 s.", "Together these used 34 vCPU-minutes."]}}